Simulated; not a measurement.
{"formula": "NiGeAsO6", "space_group": "P-31c", "property": "magnetic moments under pressure", "method": {"name": "r²SCAN+U (U = 2.4 eV on Ni), from cells of slightly less and more volume with the shape and atoms relaxed, at 0 K", "program": "dft", "known_error": "In our tests of r²SCAN on three strongly magnetic metals, the net moment's fall with pressure was within 12% of the measured one in two of them, but three times too small in YFe₂, and in 29 crystals whose d ln m/d ln V was 1 or more, another meta-GGA found no magnetic order in half, and typically differed by a factor of two in the rest."}, "notes": ["The remaining notes are on the crystal's structure and ground state.", "r²SCAN+U can choose the wrong magnetic order, or give one to a crystal that really has none."], "caution": "The crystal's structure or ground state is in some doubt; see the notes after the results.", "values": {"log_moment_slope_with_log_volume": 0.02, "hydrostatic_bulk_modulus_GPa": 166}, "structure": {"cell": {"a": 4.842, "c": 8.59}, "sites": [["Ni", "2b", 0, 0, 0], ["Ge", "2c", "1/3", "2/3", 0.25], ["As", "2d", "2/3", "1/3", 0.25], ["O", "12i", 0.0086, 0.3585, 0.6338]], "relaxed_in": "r²SCAN+U (U = 2.4 eV on Ni)", "starting_structure": "a calculated one from the Alexandria database"}, "ground_state": {"method": "r²SCAN+U", "program": "dft", "energy_above_hull_meV_per_atom": 121, "magnetic_order": "ferromagnetic"}, "notes_on_the_results": {"notes": ["With 2% less and more volume (steps of 0.02 in ln V), and the shape and atoms relaxed, in the same magnetic order, the pressure changes by +3.50 and −3.13 GPa, which is a bulk modulus of 166 GPa. Each 1% of volume changes a by 0.22% and c by 0.56%.", "The integral of the spin density's size, which is 0.35 μB per atom, changes by −0.04% when squeezed and by +0.04% when stretched, so d ln m/d ln V is 0.02. The net moment doesn't change.", "The remaining notes are on the crystal's structure and ground state.", "The Ni ions lie on a symmetry axis and, by a rough count from the net moment, may have their d level partly filled. Uniform strains that split it led to no clearly lower state, but no run started from a Jahn–Teller distortion that alternates from ion to ion. So r²SCAN+U could have missed a gap that needs such a distortion, or an order of the orbitals or charges.", "The crystal comes out as a metal with its U, which suits insulators: a U favours moments, and an order of charges or orbitals that would open a gap can be missed."]}, "run_times": {"this_property": ["r²SCAN+U relaxation in a fixed cell, 5 runs (18 atoms, 600 k-points, spin-polarised): from 27 s (2 steps) to 45 s (4 steps) on 16 vCPUs (AMD EPYC), summing to 2.9 min."]}}